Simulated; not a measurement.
{"step": "Rh(hfac)(CO)2* → Rh(hfac)(CO)* + CO*", "covered_by": "Si*, 8 in the cell, or 4.5 a nm²", "abbreviations": {"hfac": "hexafluoroacetylacetonate, C5HO2F6"}, "face": "Rh(211)", "about": "Part of a network of reactions for the thermal atomic layer deposition of Rh on itself. The slab was cut from the crystal at rev-vdW-DF2's lattice (a = 3.811 Å), and is 8.4 Å thick, with its lowest 50% of atoms held. It has (111) terraces three atoms wide, between (100) steps. In rev-vdW-DF2's tests of this slab with Cl, CO and an adatom, a finer k-mesh than the energies' moved an energy of adsorption by up to 0.02 eV (1.3%), a wider cell (where the site was the same) by 0.006 eV (0.4%), and more held layers by 0.03 eV (1.7%), where the percentages are of those energies' mean size. The clean slab has no moment in rev-vdW-DF2, but r²SCAN+rVV10 has a magnetic state that is 2 meV an atom lower, which isn't used.", "method": "Plane-wave PAW DFT in our DFT code. rev-vdW-DF2 made the structures and vibrations, from starts that learned potentials proposed, and r²SCAN+rVV10, optB88-vdW and RPBE are single points on those structures. optB88-vdW is close kin to rev-vdW-DF2, so their agreement shows little. RPBE has no dispersion, so it binds large fragments too weakly, to the slab and to each other. A star marks what is adsorbed. Energies are electronic, with no zero-point energy unless they say so. PET-MAD ran with D3 dispersion. The slab is Rh120, with its lowest 60 atoms held, in a cell of 1.78 nm² by 27.5 Å, with a dipole correction. Its k-mesh is 2×2 shifted for structures and 2×2 shifted for energies, which are extrapolated from a Gaussian smearing of 0.2 eV. Each energy had a search for lower electronic states. rev-vdW-DF2's also tested for a magnet, and the other methods have spin only where it found one. In a bond or a structure the slab's atoms are marked (s) and the layer's (l), and z is from the slab's highest atom under the layer alone. Atoms count as bonded within 1.22 times the sum of their covalent radii plus 0.1 Å, and hollows of different stacking aren't told apart. Wavenumbers are with the slab held still, so by the reduced mass the stretch of a bond to one of its atoms is too low, by up to about half where that atom is much the lighter. The layer is held still too, so the stretch of a heavy atom's bond to one of its light atoms can be several times too low. The layer serves as the surface. Its atoms stay near their places in the lowest arrangement found in which all touch the slab, and none of the slab's moves by over about 1.8 Å. Each energy is taken against that layer alone. Whatever the equation names is added to the whole layer. Whether such a layer would form, or last at a process's temperature, isn't tested here. Each reactant and product is at its lowest found, in a cell of its own with the whole layer.", "the_layer_alone_in_rev-vdW-DF2": {"copies_by_their_bonds": {"Si to 5 Rh": 8}, "contacts_of_bonding_length_between_copies": {"Si–Si": 6}}, "search": "The learned potential PET-MAD began 18 scans and 40 guesses with the bonds half made, and refined the lowest. DFT tried 1 of its lowest paths, and a lower one may exist. Moves between sites are taken to be faster than the step.", "known_errors": ["Against 15 barriers of small molecules on Ru, Rh, Ir and NiAl, derived from measurements (three are those of functionals that match molecular beams, one of them RPBE), the mean absolute error was 0.41 eV (46% of the mean size) in rev-vdW-DF2, 0.50 (55%) in r²SCAN+rVV10, 0.35 (39%) in optB88-vdW and 0.16 (18%) in RPBE. On average rev-vdW-DF2 put the 7 from the gas 0.56 eV (77%) too low, the 5 splittings on the surface 0.29 eV (31%) too low and the 3 recombinations 0.28 eV (22%) too high. In rev-vdW-DF2, 29 differences between them of over 0.2 eV (0.87 on average) were 58% off, and 86% had the right sign. So rev-vdW-DF2 missed our pass mark (0.2 eV and 25%, with differences under 50% off and 85% right in sign). RPBE met it. Trends between faces are barely tested. No measured case had a halogen, a precursor or a large ligand, or was on Mo or a silicide.", "In all 26 whole reactions that were checked against tabulated enthalpies (of metal halides, carbonyls and RuO₄), all four methods put the way from the gaseous precursor to the film too far uphill, by a mean 1.6 to 1.9 eV a molecule (47% to 57% of the mean size). Their spread doesn't show this error, and how it's shared among the steps is unknown.", "That check is of clean faces. Among spectators only two values were checked, water's binding among O on Ru and CO's barrier to burning among O on Rh (with 0.44 of a layer, against the measured 0.5), and the mean absolute error was 0.18 eV (20% of the mean size) in rev-vdW-DF2, 0.33 (37%) in r²SCAN+rVV10, 0.18 (21%) in optB88-vdW and 0.27 (30%) in RPBE. These are too few for a pass.", "A lower arrangement may exist. A fragment that is no step's reactant has seldom had such a start.", "Of 161 random states and tops on covered faces, a search twice as long from another seed found one lower by over 0.1 eV for 29 (18%), by 1.12 eV at most, and only a higher one for 25. It found one for 1 of the 2 that had none.", "In 14 random cases with no spin in the narrower cells, VASP's r²SCAN+rVV10 gave the saddles' heights over their two ends within 0.008 eV of this program's on average (1.0% of their mean size), and 0.04 eV at worst."], "outcome": "The top is a saddle that was converged on DFT's forces, with a negative curvature along its mode. DFT relaxations from its two sides gave the structures before and after it. Those could stop at 0.05 eV/Å, so either may be a shelf and no true minimum. It's the highest point of a path of several stages, not all of which DFT followed. The reactants are still whole on both sides of this saddle, so it only changes how they're bound. A further search went on from there towards the products, and its top lies 0.49 eV lower in rev-vdW-DF2, though that is no converged saddle.", "top_above_the_reactants_eV": {"covered": {"rev-vdW-DF2": 0.22, "r²SCAN+rVV10": 0.29, "optB88-vdW": 0.22, "RPBE": 0.2, "range": "0.09 eV, 39% of their mean size (0.07 eV without RPBE)"}}, "top_above_the_free_molecule_eV": {"covered": {"rev-vdW-DF2": -3.18, "r²SCAN+rVV10": -4.05, "optB88-vdW": -3.1, "RPBE": -0.21, "range": "3.84 eV, 146% of their mean size (0.95 eV without RPBE)", "signs": "agree"}, "clean": {"rev-vdW-DF2": -3.77, "r²SCAN+rVV10": -4.64, "optB88-vdW": -3.74, "RPBE": -0.91}}, "rates": {"about": "By transition-state theory, at kT/h over the highest in free energy of the top and the two sides, with no tunnelling, diffusion or count of equivalent paths. Where two fragments meet, a constant is per site, and is to be multiplied by both coverages. The adsorbate's atoms vibrate harmonically on a rigid slab, with imaginary modes and those under 50 cm⁻¹ raised to that, which understates the entropy of what is loosely bound. They leave out the layer's own vibrations and the entropy of its arrangements. The products apart have no energy here, so no rise to them is counted.", "°C": [200, 300, 400], "forward": {"rev-vdW-DF2_zero_point_change_to_the_top_eV": -0.04, "rev-vdW-DF2_prefactor_over_the_top_at_300_°C_per_s": "1.7e+13", "log10_rate_constant_per_s": {"rev-vdW-DF2": [11.2, 11.6, 11.9], "r²SCAN+rVV10": [10.5, 11.0, 11.4], "optB88-vdW": [11.2, 11.6, 11.9], "RPBE": [11.5, 11.8, 12.1], "range": [1.0, 0.8, 0.7], "range_without_RPBE": [0.7, 0.6, 0.5]}}, "from_the_gas": {"about": "Of an ideal gas that is trapped at every collision, and then either leaves or takes this step, on 15 sites a nm².", "collisions_per_site_and_s_at_10_Pa": [4200.0, 3800.0, 3500.0], "log10_chance_per_collision": {"rev-vdW-DF2": [0.0, 0.0, 0.0], "r²SCAN+rVV10": [0.0, 0.0, 0.0], "optB88-vdW": [0.0, 0.0, 0.0], "RPBE": [-3.7, -4.2, -4.4], "range": [3.7, 4.2, 4.4], "range_without_RPBE": [0.0, 0.0, 0.0]}}}, "in_rev-vdW-DF2": {"apart": {"Rh(hfac)(CO)2*": "Rh to 1 Rh and 2 Si; C to 1 Rh (×3); O to 1 Rh; O to 2 Rh; C to 1 Si; O to 1 Si"}, "along_the_path": {"before": {"eV_against_the_top_on_the_structures_mesh": -0.22, "parting_Rh1–C4_Å": 1.94, "bonded": "Rh to 1 Rh and 2 Si; C to 1 Rh (×3); O to 1 Rh; O to 2 Rh; C to 1 Si; O to 1 Si"}, "top": {"eV_against_the_top_on_the_structures_mesh": 0.0, "parting_Rh1–C4_Å": 2.24, "bonded": "Rh to 2 Rh and 2 Si; C to 2 Rh; O to 1 Rh; C to 1 Rh (×2); C to 1 Si; O to 1 Si"}, "after": {"eV_against_the_top_on_the_structures_mesh": -0.52, "parting_Rh1–C4_Å": 2.64, "bonded": "Rh to 2 Rh and 2 Si; C to 3 Rh; O to 1 Rh; C to 1 Rh (×2); C to 1 Si; O to 1 Si"}}, "at_the_top": {"bonds_to_the_slab_Å": {"Rh1–Si(l)": [2.23, 2.47], "Rh1–Rh(s)": [2.75, 3.06], "C4–Rh(s)": [1.92, 2.45], "O6–Rh(s)": [2.18], "C7–Rh(s)": [2.14], "C8–Rh(s)": [2.14], "C10–Si(l)": [1.96], "O11–Si(l)": [1.72]}, "own_bonds_Å": {"Rh1–C2": 1.87, "C2–O3": 1.15, "Rh1–C4": 2.24, "C4–O5": 1.18, "Rh1–O6": 2.28, "O6–C7": 1.37, "C7–C8": 1.5, "C8–C10": 1.54, "C10–O11": 1.41, "C10–C12": 1.53, "C12–F13": 1.35, "C12–F14": 1.35, "C12–F15": 1.36, "C7–C16": 1.54, "C16–F17": 1.36, "C16–F18": 1.36, "C16–F19": 1.35}, "bader_charge_e": -2.69, "bader_charges_e": {"Rh1": -0.18, "C2": 0.99, "O3": -1.09, "C4": 0.78, "O5": -1.08, "O6": -1.0, "C7": 0.5, "C8": -0.09, "C10": -0.02, "O11": -1.26, "C12": 1.75, "F13": -0.62, "F14": -0.63, "F15": -0.63, "C16": 1.74, "F17": -0.61, "F18": -0.64, "F19": -0.64}, "work_function_eV": {"the_layer_alone": 5.2, "with_it": 5.68}, "wavenumbers_cm-1": "204i 50 52 56 56 60 65 71 72 96 111 117 135 168 184 185 196 220 242 262 290 302 310 352 363 389 405 422 440 469 479 500 508 517 560 585 600 667 688 745 766 837 908 939 976 1049 1060 1085 1089 1110 1133 1165 1193 1304 1772 2012 2986", "structure_Å": "Rh1 0.00 0.00 1.59; C2 -0.79 -0.31 3.26; O3 -1.29 -0.58 4.26; C4 1.79 -1.28 1.20; O5 2.24 -1.71 2.21; O6 1.33 1.84 1.38; C7 1.45 3.18 1.68; C8 0.27 4.10 1.50; H9 0.51 5.07 1.94; C10 -1.17 3.70 1.88; O11 -1.38 2.31 2.00; C12 -1.62 4.36 3.18; F13 -0.88 4.00 4.25; F14 -2.91 4.06 3.46; F15 -1.53 5.72 3.07; C16 2.27 3.33 2.97; F17 1.63 2.73 4.00; F18 3.49 2.75 2.87; F19 2.45 4.63 3.30; Rh(s) 1.38 -0.87 -0.62; Rh(s) 0.79 1.83 -0.73; Si(l) -1.78 1.40 0.59; Si(l) -1.30 -1.40 0.45; Rh(s) 3.94 -1.63 0.07; Rh(s) 2.66 3.66 -0.03; Rh(s) 0.22 4.50 -0.61; Si(l) -2.32 4.16 0.36"}}, "notes": ["Rh(hfac)(CO)2* is bound differently on the clean face (Rh to 5 Rh; C to 1 Rh (×4); O to 1 Rh), so the two faces' values are of unlike states.", "The two faces' tops are bound in unlike ways, so their difference includes a change of path."], "run_times": ["a search for a fragment's layers with the learned potential PET-MAD (162 atoms): 6,352 s on 16 vCPUs (Intel Xeon).", "anneals by molecular dynamics, and relaxations with a learned potential, and not DFT (128 atoms): 90 s on one shared H100.", "relaxations with a learned potential, and not DFT (128 atoms): 1 s on one shared H100.", "rev-vdW-DF2 relaxation of a slab in our DFT code, 4 runs (128 atoms): 144 to 336 s each on 16 vCPUs (AMD EPYC, Intel Xeon).", "rev-vdW-DF2 single point on a slab in our DFT code, with a search for lower electronic states, 4 runs (128 to 147 atoms): 108 to 2,217 s each on 16 vCPUs (AMD EPYC, Intel Xeon).", "a search for a fragment's poses with the learned potential PET-MAD (147 atoms): 3,642 s on 16 vCPUs (AMD EPYC).", "a search for a step's saddles with the learned potential PET-MAD, 2 runs (147 atoms): 2,744 to 3,826 s each on 16 vCPUs (AMD EPYC, Intel Xeon).", "rev-vdW-DF2 search for a saddle and its ends in our DFT code, with the learned potential PET-MAD choosing the steps, 2 runs (147 atoms): 3,512 to 3,962 s each on 16 vCPUs (AMD EPYC, Intel Xeon).", "r²SCAN+rVV10 single point on a slab in our DFT code, with a search for lower electronic states, 2 runs (128 to 147 atoms): 305 to 1,142 s each on 16 vCPUs (AMD EPYC, Intel Xeon).", "optB88-vdW single point on a slab in our DFT code, with a search for lower electronic states, 2 runs (128 to 147 atoms): 135 to 526 s each on 16 vCPUs (AMD EPYC, Intel Xeon).", "RPBE single point on a slab in our DFT code, with a search for lower electronic states, 2 runs (128 to 147 atoms): 199 to 202 s each on 16 vCPUs (Intel Xeon).", "rev-vdW-DF2 force constants of an adsorbate by finite differences in our DFT code, 4 runs (147 atoms): 2,666 to 6,330 s each on 16 vCPUs (Intel Xeon)."]}